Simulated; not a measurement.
{"formula": "Ba12CuAu5", "space_group": "C2/m", "property": "magnetic ground state among collinear orders", "method": {"name": "r²SCAN+rVV10", "program": "dft", "known_error": "On metals with no moment on V to Ni or in an f shell in our tests, it told rightly whether a magnet has a net moment or is an antiferromagnet in 4 of 7, gave moments to 7 of 18 that have no magnetic order, and made weak magnets' moments several times too large. Its competing phases and elements may have used any of our builds. Put on one zero, their energies agreed within 0.13 meV per atom in nine of ten, but about one magnetic run in fifty ended in another state."}, "notes": ["The values with spin–orbit coupling rest on a further run, with no atom moved and the spins started along c. All the others leave it out.", "The polarisation is averaged over about 0.1 eV."], "caution": "Some of these results are doubtful; see the notes after them.", "values": {"magnetic_order": "ferromagnetic", "kind_of_order_is_decided_in_this_method": false, "net_moment_μB_per_formula_unit": 0.87, "magnetisation_T": 0.012, "spin_polarisation_at_fermi_level_percent": 2, "with_spin_orbit": {"net_spin_moment_μB_per_formula_unit": 0.43}, "without_it_on_the_same_k_points": {"net_spin_moment_μB_per_formula_unit": 0.34}, "list_of_orders": [{"order": "parallel spins", "energy_meV_per_magnetic_atom": 0}, {"order": "no moments", "energy_meV_per_magnetic_atom": 16.9}]}, "structure": {"cell": {"a": 8.149, "b": 14.096, "c": 15.262, "beta": 100.33}, "sites": [["Ba", "4i", 0.1268, 0, 0.381], ["Ba", "4i", 0.2913, 0, 0.8823], ["Ba", "8j", 0.205, 0.1654, 0.1177], ["Ba", "8j", 0.1266, 0.3333, 0.3803], ["Cu", "2a", 0, 0, 0], ["Au", "2d", 0, 0.5, 0.5], ["Au", "4g", 0, 0.3333, 0], ["Au", "4h", 0, 0.1668, 0.5]], "relaxed_in": "r²SCAN+rVV10", "starting_structure": "a calculated one from the Alexandria database"}, "ground_state": {"method": "r²SCAN+rVV10", "program": "dft", "energy_above_hull_meV_per_atom": 34}, "notes_on_the_results": {"notes": ["By their coarse meshes of k-points, the list's energies can be several meV off.", "The magnetic order is undecided, since no order with opposed spins was tried. The values are for parallel spins. The moment lies between the atoms. DFT often gives a metal weak moments that the real one lacks, so this one's may not be real.", "This is the lowest state found from two collinear starts. The list's distances and energies, per magnetic atom, are from rougher runs with fewer k-points, on the structure relaxed from parallel spins. With the two compared states relaxed and with the full k-points, the best other state lies 8.4 meV per magnetic atom higher. Most of the moment lies outside the spheres of the atoms that count as magnetic, so these energies aren't couplings between those atoms' spins. The atoms that count as magnetic here are all of the Cu and 2/5 of the Au.", "Its states at the Fermi level have no value with spin–orbit coupling, since the ground state and the further runs with it and without it don't all have the same net moment, which may or may not be the coupling's doing."]}}